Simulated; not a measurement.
{"series": "A radical breaks one of a surface atom's bonds (the etchant: Br; the surface: Si(111), with one H on each top Si atom; the site: 1; the atom's end groups at first: Br; the atom that the radical attacks: the reacting one; the kind of bond: one to the solid; the earlier steps' gas: HBr)", "what_changes": "the number of earlier steps on that atom", "about": "These values are gathered from the members' own records, and the series may have further members that aren't given here. A pair of members is compared in the methods that have both. The methods disagree on it if two put it in opposite orders, each by more than any stated margin, and it's otherwise too close to tell if one is within that margin. Signs are counted likewise. A percentage is null where the mean size is within the margin. Agreement between methods doesn't show that they're right.", "quantities": [{"quantity": "the adsorption energy, in eV", "methods_and_checks": [{"for": ["0, (*Si)₃SiBr, bond to *Si (a back bond)"], "about": "Plane-wave PAW DFT on slabs in the DFT code, with no zero-point terms. A learned potential proposed the structures, r²SCAN+rVV10 converged them, and any other method is a single point on those. For five abstractions of H from silanes and germane by H or Br atoms in the gas, whose measured activation energies are 0.03 to 0.22 eV, r²SCAN+rVV10 and HSE06-D3(BJ) gave no barrier, and CCSD(T) on r²SCAN+rVV10's paths was 67% too low, so all missed our mark. The highest step of one atom's removal didn't predict the measured activation energies of eight whole etches of Si and SiO₂, and missed our mark. Three of those, all by halogens or their atoms, had a stage for which no path to a stable product was found, and the other five were off by 0.8 eV on average (about 80%). RPBE has no dispersion term, so can put a state that dispersion binds, as it does a large adsorbed molecule, far too high. The methods' agreement is therefore also counted without it."}, {"for": ["1, (*Si)₂SiBr₂, bond to *Si (a back bond)", "2, (*Si)SiBr₃, bond to *Si (a back bond)"], "about": "Plane-wave PAW DFT on slabs in the DFT code, with no zero-point terms. A learned potential proposed the structures, r²SCAN+rVV10 converged them, and any other method is a single point on those. For five abstractions of H from silanes and germane by H or Br atoms in the gas, whose measured activation energies are 0.03 to 0.22 eV, r²SCAN+rVV10 and HSE06-D3(BJ) gave no barrier, and CCSD(T) on r²SCAN+rVV10's paths was 67% too low, so all missed our mark. The highest step of one atom's removal didn't predict the measured activation energies of eight whole etches of Si and SiO₂, and missed our mark. Three of those, all by halogens or their atoms, had a stage for which no path to a stable product was found, and the other five were off by 0.8 eV on average (about 80%). RPBE has no dispersion term, so can put a state that dispersion binds, as it does a large adsorbed molecule, far too high. The methods' agreement is therefore also counted without it. A value “on a cluster” is a hybrid's on the slab, corrected to the named method on a cluster that is cut from it, and so isn't independent of that hybrid's."}], "members": [{"member": "0, (*Si)₃SiBr, bond to *Si (a back bond)", "note": "Its own record lists a doubt. One of its states has partly filled levels, and so no true spin state. It rests on a state in which the gas has taken part of an electron from the slab with no covalent bond, which semilocal DFT probably puts too low.", "r²SCAN+rVV10": -0.47, "HSE06-D3(BJ)": -0.42, "rev-vdW-DF2": -0.6, "RPBE": -0.28}, {"member": "1, (*Si)₂SiBr₂, bond to *Si (a back bond)", "note": "Its own record lists a doubt. One of its states has partly filled levels, and so no true spin state. ", "r²SCAN+rVV10": -0.57, "CCSD(T) on a cluster": -0.34, "HSE06-D3(BJ)": -0.54, "rev-vdW-DF2": -0.65, "RPBE": -0.25, "ωB97M-V on a cluster": -0.4}, {"member": "2, (*Si)SiBr₃, bond to *Si (a back bond)", "note": "Its own record lists a doubt. Earlier steps left its group in a pit, and the value includes the relief of any strain there.", "r²SCAN+rVV10": -0.37, "CCSD(T) on a cluster": -0.17, "HSE06-D3(BJ)": -0.33, "rev-vdW-DF2": -0.45, "RPBE": -0.21, "ωB97M-V on a cluster": -0.2}], "agreement": {"margin": 0.03, "all methods but RPBE and CCSD(T) on a cluster and ωB97M-V on a cluster": {"on_each_member's_sign": {"agree": 3, "disagree": 0}, "on_each_pair's_order": {"agree": 3, "disagree": 0}}, "all methods": {"on_each_member's_sign": {"agree": 3, "disagree": 0}, "on_each_pair's_order": {"agree": 2, "disagree": 0, "too_close_to_tell": 1}}, "HSE06-D3(BJ) against r²SCAN+rVV10": {"on_each_member's_sign": {"agree": 3, "disagree": 0}, "on_each_pair's_order": {"agree": 3, "disagree": 0}, "mean_difference": 0.04, "mean_absolute_difference_as_percent_of_the_mean_size": 8.5, "mean_absolute_difference_in_changes_between_members_as_percent_of_their_mean_size": 10.0}, "rev-vdW-DF2 against r²SCAN+rVV10": {"on_each_member's_sign": {"agree": 3, "disagree": 0}, "on_each_pair's_order": {"agree": 3, "disagree": 0}, "mean_difference": -0.0967, "mean_absolute_difference_as_percent_of_the_mean_size": 20.6, "mean_absolute_difference_in_changes_between_members_as_percent_of_their_mean_size": 25.0}, "RPBE against r²SCAN+rVV10": {"on_each_member's_sign": {"agree": 3, "disagree": 0}, "on_each_pair's_order": {"agree": 2, "disagree": 0, "too_close_to_tell": 1}, "mean_difference": 0.223, "mean_absolute_difference_as_percent_of_the_mean_size": 47.5, "mean_absolute_difference_in_changes_between_members_as_percent_of_their_mean_size": 80.0}, "CCSD(T) on a cluster against r²SCAN+rVV10": {"on_each_member's_sign": {"agree": 2, "disagree": 0}, "on_each_pair's_order": {"agree": 1, "disagree": 0}, "mean_difference": 0.215, "mean_absolute_difference_as_percent_of_the_mean_size": 45.7, "mean_absolute_difference_in_changes_between_members_as_percent_of_their_mean_size": 15.0}, "ωB97M-V on a cluster against r²SCAN+rVV10": {"on_each_member's_sign": {"agree": 2, "disagree": 0}, "on_each_pair's_order": {"agree": 1, "disagree": 0}, "mean_difference": 0.17, "mean_absolute_difference_as_percent_of_the_mean_size": 36.2, "mean_absolute_difference_in_changes_between_members_as_percent_of_their_mean_size": 0.0}}}, {"quantity": "the reaction energy, in eV", "methods_and_checks": [{"for": ["0, (*Si)₃SiBr, bond to *Si (a back bond)"], "about": "Plane-wave PAW DFT on slabs in the DFT code, with no zero-point terms. A learned potential proposed the structures, r²SCAN+rVV10 converged them, and any other method is a single point on those. For five abstractions of H from silanes and germane by H or Br atoms in the gas, whose measured activation energies are 0.03 to 0.22 eV, r²SCAN+rVV10 and HSE06-D3(BJ) gave no barrier, and CCSD(T) on r²SCAN+rVV10's paths was 67% too low, so all missed our mark. The highest step of one atom's removal didn't predict the measured activation energies of eight whole etches of Si and SiO₂, and missed our mark. Three of those, all by halogens or their atoms, had a stage for which no path to a stable product was found, and the other five were off by 0.8 eV on average (about 80%). RPBE has no dispersion term, so can put a state that dispersion binds, as it does a large adsorbed molecule, far too high. The methods' agreement is therefore also counted without it."}, {"for": ["1, (*Si)₂SiBr₂, bond to *Si (a back bond)", "2, (*Si)SiBr₃, bond to *Si (a back bond)"], "about": "Plane-wave PAW DFT on slabs in the DFT code, with no zero-point terms. A learned potential proposed the structures, r²SCAN+rVV10 converged them, and any other method is a single point on those. For five abstractions of H from silanes and germane by H or Br atoms in the gas, whose measured activation energies are 0.03 to 0.22 eV, r²SCAN+rVV10 and HSE06-D3(BJ) gave no barrier, and CCSD(T) on r²SCAN+rVV10's paths was 67% too low, so all missed our mark. The highest step of one atom's removal didn't predict the measured activation energies of eight whole etches of Si and SiO₂, and missed our mark. Three of those, all by halogens or their atoms, had a stage for which no path to a stable product was found, and the other five were off by 0.8 eV on average (about 80%). RPBE has no dispersion term, so can put a state that dispersion binds, as it does a large adsorbed molecule, far too high. The methods' agreement is therefore also counted without it. A value “on a cluster” is a hybrid's on the slab, corrected to the named method on a cluster that is cut from it, and so isn't independent of that hybrid's."}], "members": [{"member": "0, (*Si)₃SiBr, bond to *Si (a back bond)", "note": "Its own record lists a doubt. One of its states has partly filled levels, and so no true spin state.", "r²SCAN+rVV10": -0.46, "HSE06-D3(BJ)": -0.45, "rev-vdW-DF2": -0.5, "RPBE": 0.08}, {"member": "1, (*Si)₂SiBr₂, bond to *Si (a back bond)", "note": "Its own record lists a doubt. One of its states has partly filled levels, and so no true spin state. ", "r²SCAN+rVV10": -1.12, "CCSD(T) on a cluster": -0.9, "HSE06-D3(BJ)": -1.05, "rev-vdW-DF2": -1.12, "RPBE": -0.74, "ωB97M-V on a cluster": -0.93}, {"member": "2, (*Si)SiBr₃, bond to *Si (a back bond)", "note": "Its own record lists a doubt. Earlier steps left its group in a pit, and the value includes the relief of any strain there.", "r²SCAN+rVV10": -2.17, "HSE06-D3(BJ)": -1.79, "rev-vdW-DF2": -2.01, "RPBE": -2.96}], "agreement": {"margin": 0.03, "all methods but RPBE and CCSD(T) on a cluster and ωB97M-V on a cluster": {"on_each_member's_sign": {"agree": 3, "disagree": 0}, "on_each_pair's_order": {"agree": 3, "disagree": 0}}, "all methods": {"on_each_member's_sign": {"agree": 2, "disagree": 1}, "on_each_pair's_order": {"agree": 3, "disagree": 0}}, "HSE06-D3(BJ) against r²SCAN+rVV10": {"on_each_member's_sign": {"agree": 3, "disagree": 0}, "on_each_pair's_order": {"agree": 3, "disagree": 0}, "mean_difference": 0.153, "mean_absolute_difference_as_percent_of_the_mean_size": 12.3, "mean_absolute_difference_in_changes_between_members_as_percent_of_their_mean_size": 21.6}, "rev-vdW-DF2 against r²SCAN+rVV10": {"on_each_member's_sign": {"agree": 3, "disagree": 0}, "on_each_pair's_order": {"agree": 3, "disagree": 0}, "mean_difference": 0.04, "mean_absolute_difference_as_percent_of_the_mean_size": 5.3, "mean_absolute_difference_in_changes_between_members_as_percent_of_their_mean_size": 11.7}, "RPBE against r²SCAN+rVV10": {"on_each_member's_sign": {"agree": 2, "disagree": 1}, "on_each_pair's_order": {"agree": 3, "disagree": 0}, "mean_difference": 0.0433, "mean_absolute_difference_as_percent_of_the_mean_size": 45.6, "mean_absolute_difference_in_changes_between_members_as_percent_of_their_mean_size": 77.8}}}]}